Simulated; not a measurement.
{"formula": "AlV3O9", "space_group": "C2/c", "property": "phonon spectrum", "method": {"name": "harmonic phonons by finite displacements in r²SCAN", "program": "The DFT code for the forces and phonopy 4.13 for the dynamical matrices, with our own scripts for the force constants, their interpolation and the sums", "known_error": "In our tests of r²SCAN on insulators without moments, the highest optical frequency at Γ, without any longitudinal shift, was typically 1.3% from the measured one (91 crystals) and the entropy at 298 K 1.2% (62), with nine in ten within about 6 and 4%, but one soft polar mode was 30% too low. Those tests had phonopy's usual interpolation, and not this one, which hasn't been tested against measurement. It's least sure for the softest sound waves, which it can make too stiff or too soft, and so for the displacements, above all in layers, chains or molecules."}, "notes": ["The force constants are from frozen waves at 6 distinct wavevectors, on a superlattice that is at least 13 Å across. One further wave was calculated apart, and the interpolation doesn't use it.", "The LO–TO splitting is from Born charges and ε∞ found by perturbation theory with r²SCAN.", "The optical frequencies at Γ are without the shift of the longitudinal modes.", "The sums over the modes are given whether or not the crystal survives to each temperature, and leave out anharmonicity and thermal expansion.", "An instability between the calculated wavevectors could be missed, as could a weak one to a uniform strain.", "The Debye temperature is that of a Debye spectrum with the same mean frequency, and can lie far from the usual one, which rests on the sound waves.", "Wavevectors q are in the reciprocal axes of the conventional cell.", "The remaining notes are on the crystal's structure and ground state.", "In our tests on thirteen oxides of pentavalent V, the gap in r²SCAN was from 13% narrower than the measured one to 30% wider, and more often wider."], "caution": "Some of these results are doubtful; see the notes after them.", "values": {"has_imaginary_modes": false, "highest_frequency_cm-1": 1067, "optical_frequencies_at_gamma_cm-1": [44, 82, 93, 101, 104, 124, 124, 132, 142, 166, 169, 170, 172, 186, 190, 198, 211, 212, 231, 232, 251, 263, 264, 267, 274, 278, 284, 284, 292, 303, 309, 315, 316, 328, 329, 334, 345, 346, 347, 356, 360, 372, 378, 386, 397, 398, 425, 440, 468, 472, 476, 485, 486, 520, 522, 553, 570, 680, 760, 810, 817, 868, 880, 880, 881, 924, 934, 944, 977, 985, 999, 1006, 1017, 1018, 1053], "highest_longitudinal_frequency_at_gamma_cm-1": 1067, "frequencies_at_zone_boundary_cm-1": {"q = (1/2, 1/2, 1/2)": [26, 57, 58, 78, 86, 94, 95, 99, 108, 130, 140, 145, 149, 157, 158, 177, 181, 200, 206, 206, 217, 233, 234, 239, 241, 261, 274, 275, 282, 292, 295, 299, 304, 311, 312, 323, 324, 329, 331, 339, 348, 358, 359, 365, 368, 384, 386, 399, 415, 424, 435, 455, 472, 476, 480, 508, 525, 529, 560, 572, 707, 737, 826, 844, 847, 880, 886, 927, 933, 944, 981, 995, 997, 1004, 1005, 1015, 1038, 1047], "q = (1/2, 1/2, 0)": [29, 44, 63, 73, 82, 91, 92, 104, 117, 119, 137, 140, 157, 161, 168, 170, 191, 194, 203, 206, 230, 238, 239, 239, 242, 255, 270, 272, 277, 286, 297, 298, 305, 307, 319, 320, 322, 331, 335, 342, 346, 358, 364, 365, 372, 376, 392, 393, 414, 427, 428, 457, 460, 476, 495, 518, 520, 525, 559, 568, 681, 776, 780, 844, 890, 900, 908, 911, 918, 923, 980, 996, 999, 1000, 1005, 1016, 1045, 1045], "q = (1, 0, 0)": [35, 60, 86, 87, 90, 99, 103, 108, 114, 124, 126, 131, 144, 155, 170, 173, 180, 199, 204, 217, 217, 220, 230, 243, 245, 255, 268, 277, 285, 285, 291, 298, 309, 313, 316, 321, 326, 327, 329, 332, 348, 350, 356, 362, 373, 383, 388, 409, 429, 429, 429, 437, 477, 491, 504, 513, 516, 544, 553, 564, 681, 769, 821, 826, 862, 870, 873, 928, 931, 940, 989, 991, 997, 1001, 1004, 1013, 1046, 1061], "q = (1, 0, 1/2)": [52, 52, 83, 83, 94, 94, 110, 110, 127, 127, 142, 142, 149, 149, 168, 168, 175, 175, 214, 214, 223, 223, 236, 236, 252, 252, 259, 259, 276, 276, 301, 301, 310, 310, 313, 313, 333, 333, 337, 337, 355, 355, 364, 364, 370, 370, 399, 399, 421, 421, 434, 434, 471, 471, 516, 516, 524, 524, 556, 556, 731, 731, 822, 822, 886, 886, 913, 913, 918, 918, 986, 986, 1002, 1002, 1010, 1010, 1049, 1049], "q = (0, 0, 1/2)": [53, 53, 60, 60, 79, 79, 86, 86, 117, 117, 129, 129, 157, 157, 174, 174, 203, 203, 211, 211, 230, 230, 241, 241, 247, 247, 263, 263, 287, 287, 297, 297, 309, 309, 317, 317, 328, 328, 339, 339, 352, 352, 362, 362, 374, 374, 395, 395, 416, 416, 464, 464, 475, 475, 489, 489, 521, 521, 563, 563, 745, 745, 821, 821, 861, 861, 913, 913, 920, 920, 986, 986, 995, 995, 1018, 1018, 1055, 1055]}, "dispersion_cm-1": {"(ζ, 0, 0)": {"ζ = 0": [0, 0, 0, 44, 82, 93, 101, 104, 124, 124, 132, 143, 166, 169, 170, 172, 186, 190, 198, 211, 212, 231, 232, 251, 263, 264, 267, 274, 278, 284, 284, 292, 303, 309, 315, 317, 329, 329, 334, 345, 347, 353, 356, 372, 374, 378, 386, 398, 416, 425, 440, 469, 476, 485, 486, 510, 520, 522, 565, 570, 680, 760, 810, 817, 880, 880, 881, 918, 927, 934, 977, 985, 993, 999, 1017, 1018, 1053, 1064], "ζ = 1/2*": [49, 53, 61, 65, 67, 93, 103, 107, 120, 120, 143, 148, 148, 154, 161, 170, 179, 199, 201, 214, 221, 226, 228, 252, 256, 260, 263, 266, 282, 291, 294, 294, 308, 313, 315, 316, 317, 322, 341, 341, 343, 358, 361, 365, 374, 376, 396, 396, 418, 423, 446, 452, 468, 495, 496, 502, 519, 533, 561, 566, 682, 775, 794, 831, 862, 878, 904, 914, 928, 931, 984, 988, 996, 997, 1012, 1017, 1050, 1063], "ζ = 1": [35, 60, 86, 87, 90, 99, 103, 108, 114, 124, 126, 131, 144, 155, 170, 173, 180, 199, 204, 217, 217, 220, 230, 243, 245, 255, 268, 277, 285, 285, 291, 298, 309, 313, 316, 321, 326, 327, 329, 332, 348, 350, 356, 362, 373, 383, 388, 409, 429, 429, 429, 437, 477, 491, 504, 513, 516, 544, 553, 564, 681, 769, 821, 826, 862, 870, 873, 928, 931, 940, 989, 991, 997, 1001, 1004, 1013, 1046, 1061]}, "(0, ζ, 0)": {"ζ = 0": [0, 0, 0, 44, 82, 94, 101, 104, 124, 124, 132, 142, 166, 169, 170, 172, 186, 190, 198, 211, 212, 231, 232, 252, 263, 263, 267, 274, 278, 284, 284, 296, 307, 309, 315, 316, 327, 329, 334, 345, 346, 356, 360, 361, 378, 386, 389, 397, 406, 425, 453, 468, 472, 476, 485, 486, 520, 553, 560, 570, 680, 760, 817, 858, 868, 880, 880, 917, 924, 944, 977, 985, 998, 1006, 1017, 1018, 1037, 1053], "ζ = 1/2*": [14, 47, 57, 77, 83, 83, 103, 112, 114, 128, 129, 138, 154, 159, 163, 177, 181, 199, 203, 205, 214, 236, 239, 251, 252, 260, 263, 270, 284, 286, 290, 298, 299, 312, 318, 325, 326, 332, 333, 342, 344, 357, 357, 363, 369, 378, 384, 407, 422, 424, 438, 447, 459, 468, 506, 506, 526, 531, 558, 562, 681, 780, 786, 853, 864, 891, 903, 908, 918, 942, 983, 993, 998, 1003, 1009, 1014, 1043, 1045], "ζ = 1": [35, 60, 86, 87, 90, 99, 103, 108, 114, 124, 126, 131, 144, 155, 170, 173, 180, 199, 204, 217, 217, 220, 230, 243, 245, 255, 268, 277, 285, 285, 291, 298, 309, 313, 316, 321, 326, 327, 329, 332, 348, 350, 356, 362, 373, 383, 388, 409, 429, 429, 429, 437, 477, 491, 504, 513, 516, 544, 553, 564, 681, 769, 821, 826, 862, 870, 873, 928, 931, 940, 989, 991, 997, 1001, 1004, 1013, 1046, 1061]}, "(0, 0, ζ)": {"ζ = 0": [0, 0, 0, 44, 82, 93, 101, 104, 124, 124, 132, 143, 166, 169, 170, 172, 187, 190, 198, 211, 214, 231, 232, 251, 263, 264, 267, 274, 278, 284, 284, 292, 303, 309, 315, 322, 327, 329, 334, 345, 347, 356, 359, 372, 378, 380, 386, 398, 405, 425, 440, 469, 476, 485, 486, 494, 520, 522, 553, 570, 739, 760, 810, 817, 880, 880, 881, 885, 934, 941, 977, 985, 996, 999, 1017, 1018, 1053, 1058], "ζ = 1/4*": [29, 39, 52, 57, 60, 92, 95, 101, 110, 112, 143, 144, 157, 162, 168, 183, 188, 196, 199, 217, 223, 229, 237, 237, 252, 264, 266, 268, 282, 287, 296, 298, 307, 310, 312, 314, 325, 325, 338, 344, 353, 355, 362, 368, 374, 375, 388, 398, 413, 419, 450, 469, 476, 481, 486, 492, 520, 522, 556, 568, 740, 754, 816, 819, 865, 870, 897, 900, 928, 936, 980, 987, 995, 998, 1017, 1019, 1054, 1057], "ζ = 1/2": [53, 53, 60, 60, 79, 79, 86, 86, 117, 117, 129, 129, 157, 157, 174, 174, 203, 203, 211, 211, 230, 230, 241, 241, 247, 247, 263, 263, 287, 287, 297, 297, 309, 309, 317, 317, 328, 328, 339, 339, 352, 352, 362, 362, 374, 374, 395, 395, 416, 416, 464, 464, 475, 475, 489, 489, 521, 521, 563, 563, 745, 745, 821, 821, 861, 861, 913, 913, 920, 920, 986, 986, 995, 995, 1018, 1018, 1055, 1055]}}, "density_of_states": {"bin_width_cm-1": 100, "percent_of_modes": [9, 15, 17, 21, 9, 7, 1, 2, 6, 9, 6]}, "mean_frequency_cm-1": 432, "mean_frequency_by_element_cm-1": {"Al": 373, "V": 421, "O": 442}, "debye_temperature_of_the_mean_frequency_K": 829, "widest_gap_cm-1": 105, "branch_groups": [{"branches": 60, "range_cm-1": [0, 574], "kinetic_energy_percent": {"O": 67, "V": 24}}, {"branches": 10, "range_cm-1": [679, 944], "kinetic_energy_percent": {"O": 72, "V": 28}}, {"branches": 6, "range_cm-1": [977, 1019], "kinetic_energy_percent": {"O": 90}}, {"branches": 2, "range_cm-1": [1034, 1067], "kinetic_energy_percent": {"O": 76, "V": 24}}], "zero_point_energy_meV_per_atom": 80.4, "vibrational_free_energy_meV_per_atom": {"50 K": 80, "100 K": 79, "200 K": 70, "298 K": 54, "600 K": -27, "1000 K": -187}, "vibrational_entropy_J_per_K_mol_atoms": {"50 K": 1.5, "100 K": 4.8, "200 K": 12.0, "298 K": 18.3, "600 K": 32.3, "1000 K": 44.1}, "isochoric_heat_capacity_J_per_K_mol_atoms": {"50 K": 2.8, "100 K": 7.2, "200 K": 13.8, "298 K": 17.5, "600 K": 22.2, "1000 K": 23.8}, "isochoric_specific_heat_at_298_K_J_per_g_K": 0.701, "mean_on_site_force_constant_N_per_m": {"Al": 255, "V": 793, "O": 276}, "rms_displacement_along_one_axis_at_298_K_Å": null, "rms_displacement_along_one_axis_at_0_K_Å": null, "rms_displacement_by_axis_at_298_K_Å": null}, "structure": {"cell": {"a": 13.834, "b": 6.854, "c": 9.838, "beta": 125.85}, "sites": [["Al", "4c", 0.25, 0.25, 0], ["V", "4e", 0, 0.4858, 0.25], ["V", "8f", 0.1248, 0.1031, 0.1823], ["O", "4a", 0, 0, 0], ["O", "8f", 0.0734, 0.3337, 0.1939], ["O", "8f", 0.1033, 0.3762, 0.9076], ["O", "8f", 0.1693, 0.0355, 0.8476], ["O", "8f", 0.2333, 0.1294, 0.1586]], "relaxed_in": "r²SCAN", "starting_structure": "a calculated one from the Alexandria database"}, "ground_state": {"method": "r²SCAN", "program": "dft", "energy_above_hull_meV_per_atom": 7, "magnetic_order": "none"}, "notes_on_the_results": {"notes": ["For the interpolation, each force constant, apart from the dipoles' part, which is summed by Ewald's method, is shared among its pair's periodic images, with weights that fall as the seventh power of their distance, and the shares are then adjusted to meet Born and Huang's conditions of rotational invariance and zero stress. That leaves the modes at the superlattice's own wavevectors as they were calculated.", "Calculated apart, the lowest mode is 5 cm⁻¹ at q = (0, 2/3, 0), where the interpolation gives 7.", "No mode is imaginary at the wavevectors that were calculated. Between them the interpolation dips to 6i cm⁻¹ in a few modes, which is probably its own error.", "The zone's boundary is listed only where a wave doubles the cell. The softest mode there has 69% of its kinetic energy on O and 22% on V. O moves furthest.", "The displacements are unsettled and may be far off, and the sums at 50 to 200 K are less sure than the rest, since they rest on the longest waves, which the interpolation makes too soft.", "The dispersion's lines are in the reciprocal axes of the conventional cell, and run from Γ up to the wave that doubles the primitive cell. A point with * is interpolated, which is least sure for the lowest branches, and can make a real mode imaginary, or an imaginary one real. At ζ = 0 the longitudinal modes have their shift for that direction. Here the interpolation may well make the lowest modes too soft."]}, "run_times": {"this_property": ["r²SCAN single point, 2 runs (26 atoms, 48 k-points): 21 to 22 s each on 4 vCPUs (AMD EPYC).", "r²SCAN single point, 231 runs: from 9 s (26 atoms, 48 k-points) to 56 s (78 atoms, 16 k-points) on 16 vCPUs, summing to 1.9 h.", "r²SCAN DFPT permittivity and Born charges with their ground state (26 atoms, 45 k-points, further k-points of its own for the field's response): 22 s on 16 vCPUs (AMD EPYC).", "phonopy, phonon spectrum and thermal properties from given force constants (26 atoms): 35 s on 4 vCPUs (Intel Xeon).", "phonopy, phonon spectrum and thermal properties from given force constants (26 atoms): 1.9 min on 1 vCPU (Intel Xeon).", "phonopy, phonon density of states from given force constants (26 atoms): 38 s on 1 vCPU (Intel Xeon).", "phonopy, phonon dispersion from given force constants (26 atoms): 1 s on 1 vCPU (Intel Xeon).", "Together these used 30 vCPU-hours."]}}